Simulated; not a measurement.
{"formula": "FeAlSi", "space_group": "I4mm", "property": "orbital make-up of the electronic states", "method": {"name": "r²SCAN, with Löwdin's projections of the states", "program": "our DFT code", "known_error": "In our tests on 61 crystals, our DFT code and VASP agreed within 0.05 eV on a centre and 1 point on a share nine times in ten, but another choice of orbitals often changes a share by 10 to 60% of itself, and typically moves a centre by 0.1 eV, or by 0.3 for an early metal's d and 0.7 for a metal's p."}, "notes": ["Our DFT code projects the states on free atoms' orbitals, made orthogonal by Löwdin's method, and our own script averages over energy, so counts and shares are approximate.", "A shell's centre is the mean energy of the middle 80% of its filled states, over all its element's atoms, and its marks are the means around their 10% and 90% points. Its count includes its share of the bonds, so a formally empty shell has one too.", "Energies are from the Fermi level, and states are counted down to −12 eV, or −17 for Al 3p and Si 3p. A shell may have gaps between its marks, so its centre is a mean and needn't be a level. Weight in a distant band can pull a mark far out, and the centre too.", "Densities of states are of both spins, and are converged to about 5%, except beside narrow peaks and in dips. Those at the Fermi level are averaged over about 0.1 eV, so beside a steep edge they take in its tail.", "The rest of the states lies in shells that aren't named, such as most elements' outer s, or in no orbital, as between the atoms. Most metals' empty p shells aren't projected on, so their neighbours' counts and shares take in part of that weight.", "The remaining notes are on the crystal's structure and ground state.", "r²SCAN puts the magnetic metals Cr, Fe and Co too low in energy beside many of their compounds, so one that has been made can seem unstable, most of all where that element is among its competing phases.", "r²SCAN can give a metal moments that are too large, or that the real one lacks, and can choose the wrong order."], "caution": "The crystal's structure or ground state is in some doubt; see the notes after the results.", "values": {"filled_shells": {"Fe 3d": {"electrons_per_atom": 7.1, "centre_eV": -2.6, "lower_mark_eV": -4.9, "upper_mark_eV": -1.4}, "Al 3p": {"electrons_per_atom": 2.2, "centre_eV": -5.64, "lower_mark_eV": -11.4, "upper_mark_eV": -1.8}, "Si 3p": {"electrons_per_atom": 2.9, "centre_eV": -5.3, "lower_mark_eV": -9.3, "upper_mark_eV": -2.1}}, "states_at_the_fermi_level_per_eV_per_atom": 0.18, "mean_states_per_eV_per_atom_in_ranges_from_the_fermi_level": {"−1.5 to 0 eV": 0.28, "−0.3 to 0 eV": 0.12, "0 to 0.3 eV": 0.21, "0 to 1.5 eV": 0.51}, "shares_at_the_fermi_level_percent": {"Fe 3d": 49, "Al 3p": 14, "Si 3p": 13, "the rest": 24}, "states_at_the_fermi_level_per_eV_per_atom_of_its_element": {"Fe 3d": 0.27, "Al 3p": 0.075, "Si 3p": 0.073}}, "structure": {"cell": {"a": 3.051, "c": 7.784}, "sites": [["Fe", "2a", 0, 0, 0], ["Al", "2a", 0, 0, 0.3273], ["Si", "2a", 0, 0, 0.6426]], "relaxed_in": "r²SCAN", "starting_structure": "a calculated one from the Alexandria database"}, "ground_state": {"method": "r²SCAN", "program": "our DFT code", "energy_above_hull_meV_per_atom": 39, "magnetic_order": "antiferromagnetic", "kind_of_order_is_decided_in_this_method": false}, "notes_on_the_results": {"notes": ["Within 1.5 eV of the Fermi level the density of states, per eV and atom and averaged over about 0.1 eV, is highest (1.05) at +1.00 eV. Within 1.5 eV of the Fermi level it is lowest (0.11) at −0.20 eV.", "The remaining notes are on the crystal's structure and ground state.", "The magnetic order is undecided, since the lowest states are too close to rank with confidence."]}, "run_times": {"this_property": ["Our DFT code, r²SCAN single point with density of states (6 atoms, 720 k-points, 3,969-point k-mesh for the density of states, spin-polarised): 13 s on 16 vCPUs (AMD EPYC)."]}}